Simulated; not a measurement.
{"formula": "Rb2AuCdO", "space_group": "P2_1/m", "property": "Bader charges", "method": {"name": "r²SCAN+rVV10, with Bader's analysis of the density", "program": "our DFT code", "known_error": "In our tests on over 100 crystals, our DFT code's and VASP's mean charges of an element differed by 0.01 e in the median, and by about 0.3 e at most, in perchlorates, where our DFT code's match a calculation with all the electrons."}, "notes": ["A Bader charge is not an oxidation state: in a salt it's usually smaller, and in an alloy it also counts how the atoms share the space.", "Our own script averages the atoms' charges, and gives any maximum of the density on a bond between two like atoms of a non-metal or metalloid to those atoms.", "Electrons between the atoms, as in an electride, count as an atom's unless the density has a maximum there.", "The values leave out spin–orbit coupling."], "structure": {"cell": {"a": 7.224, "b": 4.807, "c": 7.997, "beta": 102.47}, "sites": [["Rb", "2e", 0.0917, 0.25, 0.3648], ["Rb", "2e", 0.2129, 0.25, 0.9729], ["Au", "2e", 0.6085, 0.25, 0.3362], ["Cd", "2e", 0.5622, 0.25, 0.6863], ["O", "2e", 0.8496, 0.25, 0.8043]], "relaxed_in": "r²SCAN+rVV10", "starting_structure": "a calculated one from the Alexandria database"}, "values": {"mean_charges_e": {"Rb": 0.78, "Au": -0.77, "Cd": 0.51, "O": -1.31}, "mean_basin_volumes_Å3": {"Rb": 27.6, "Au": 37.1, "Cd": 23.0, "O": 20.3}}, "ground_state": {"method": "r²SCAN+rVV10", "program": "our DFT code", "energy_above_hull_meV_per_atom": 78, "magnetic_order": "none"}, "run_times": {"this_property": ["Our DFT code, r²SCAN+rVV10 single point with Bader charges (10 atoms, 336 k-points): 27 s on 16 vCPUs (Intel Xeon)."]}}